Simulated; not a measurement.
{"formula": "Ca4LuO(BO3)3", "space_group": "Cm", "property": "Seebeck coefficient against doping and temperature", "of": {"carriers": "electrons"}, "method": {"name": "Boltzmann equation at a constant relaxation time, on r²SCAN's bands with spin–orbit coupling", "program": "The DFT code and BoltzTraP2 26.3.1", "known_error": "In our only tests with gaps over 1 eV in r²SCAN, on three oxides and TiCoSb, whose gaps reach 2.2 eV, it fell short of all 14 measured coefficients, typically by a third."}, "notes": ["BoltzTraP2 interpolated the bands from 143 k-points that symmetry leaves distinct, and misses further points near the edges by about 1 meV.", "Each mass is that of one parabolic band with as many electrons and the same conductivity or Seebeck coefficient.", "The values without an axis are for grains of all orientations side by side. In so low a symmetry the axes are the conductivity's principal ones, which are found anew at each doping and temperature.", "While one sign of carrier conducts, the coefficient depends on how the relaxation time changes with energy, and not on its length. The second set of values has scattering in proportion to the density of states, which in doped crystals missed measurements by more, nearly always falling short, and sometimes had the wrong sign.", "The highest power factor is sought among the dopings of 10¹⁷ to 10²¹ per cm³ that give the coefficient the carriers' own sign, and leave the Fermi level within 0.5 eV of the gap.", "Doping only moves the Fermi level in the static crystal's bands, which is crude at 10²¹ per cm³. Phonon drag and polarons are left out, and whether the crystal can be so doped or so heated isn't calculated.", "The remaining notes are on the crystal's structure and ground state.", "The gap in r²SCAN is typically 20 to 30% too narrow, by our tests."], "values": {"net_doping_per_cm3": [1e+18, 1e+19, 1e+20, 1e+21], "seebeck_coefficient_microvolt_per_K": {"300 K": [-434, -241, -86, -26], "600 K": [-528, -332, -154, -47], "900 K": [-587, -390, -203, -65]}, "seebeck_coefficient_with_scattering_by_density_of_states_microvolt_per_K": {"300 K": [-380, -191, -49, -10], "600 K": [-468, -272, -96, -27], "900 K": [-520, -323, -137, -45]}, "seebeck_coefficient_by_axis_microvolt_per_K": {"best conducting": {"300 K": [-437, -245, -92, -41], "600 K": [-539, -344, -168, -67], "900 K": [-608, -411, -226, -87]}, "second": {"300 K": [-432, -240, -84, 8], "600 K": [-522, -325, -144, 4], "900 K": [-570, -372, -181, -7]}, "third": {"300 K": [-429, -236, -78, 29], "600 K": [-512, -315, -130, 29], "900 K": [-554, -356, -163, 20]}}, "conductivity_over_relaxation_time_1e18_per_ohm_m_s": {"300 K": [0.045, 0.44, 4.1, 23], "600 K": [0.041, 0.4, 3.8, 23], "900 K": [0.036, 0.36, 3.4, 22]}, "conductivity_over_relaxation_time_by_axis_1e18_per_ohm_m_s": {"best conducting": {"300 K": [0.063, 0.63, 6.1, 51], "600 K": [0.061, 0.61, 5.9, 50], "900 K": [0.058, 0.58, 5.6, 49]}, "second": {"300 K": [0.038, 0.37, 3.4, 13], "600 K": [0.034, 0.33, 3.0, 12], "900 K": [0.028, 0.28, 2.6, 11]}, "third": {"300 K": [0.033, 0.32, 2.8, 6.1], "600 K": [0.028, 0.27, 2.4, 5.8], "900 K": [0.022, 0.21, 1.9, 5.4]}}, "fermi_level_above_the_conduction_band_bottom_eV": {"300 K": [-0.06, 0.0, 0.11, 0.39], "600 K": [-0.19, -0.07, 0.09, 0.38], "900 K": [-0.34, -0.16, 0.05, 0.37]}, "conductivity_mass_in_electron_masses": {"300 K": [0.63, 0.64, 0.69, 1.2], "600 K": [0.69, 0.7, 0.75, 1.2], "900 K": [0.78, 0.79, 0.84, 1.3]}, "seebeck_mass_in_electron_masses": {"300 K": [0.63, 0.63, 0.65, 0.86], "600 K": [0.66, 0.66, 0.68, 0.78], "900 K": [0.69, 0.69, 0.71, 0.74]}, "highest_power_factor_over_relaxation_time_1e10_W_per_m_K2_s": {"300 K": 3.3, "600 K": 8.9, "900 K": 15}, "doping_at_that_power_factor_per_cm3": {"300 K": 4e+19, "600 K": 1e+20, "900 K": 2e+20}, "seebeck_coefficient_at_that_power_factor_microvolt_per_K": {"300 K": -136, "600 K": -136, "900 K": -150}, "gap_of_these_bands_eV": 5.12}, "structure": {"cell": {"a": 8.043, "b": 15.949, "c": 3.487, "beta": 101.05}, "sites": [["Ca", "4b", 0, 0.1116, 0], ["Ca", "4b", 0.1177, 0.3172, 0.3208], ["Lu", "2a", 0.3632, 0, 0.6772], ["B", "2a", 0.7293, 0, 0.3715], ["B", "4b", 0.306, 0.1935, 0.752], ["O", "2a", 0.1943, 0, 0.1], ["O", "2a", 0.5545, 0, 0.2754], ["O", "4b", 0.146, 0.1745, 0.5559], ["O", "4b", 0.3158, 0.4253, 0.4194], ["O", "4b", 0.3318, 0.2677, 0.9531], ["O", "4b", 0.4395, 0.1386, 0.7441]], "relaxed_in": "r²SCAN", "starting_structure": "a calculated one from the Open Quantum Materials Database"}, "ground_state": {"method": "r²SCAN", "program": "dft", "energy_above_hull_meV_per_atom": 7, "magnetic_order": "none"}, "notes_on_the_results": {"notes": ["The bands have a gap of 5.12 eV, against a gap of 5.12 eV without spin–orbit coupling.", "Within 0.3 eV of their bottom, the conduction bands have minima at Γ (one valley)."]}, "run_times": {"this_property": ["r²SCAN+SOC single point with band energies, 3 runs (18 atoms, 48 k-points): from 30 s (bands at 37 k-points) to 50 s (bands at 64 k-points) on 16 vCPUs (AMD EPYC), summing to 2.1 min.", "BoltzTraP2, band interpolation and Boltzmann transport (18 atoms, 30 bands, 143 irreducible k-points): 11 s on 4 vCPUs (Intel Xeon).", "BoltzTraP2, band interpolation and search for valleys (18 atoms, 30 bands, 143 irreducible k-points): 4 s on 4 vCPUs (Intel Xeon).", "Together these used 35 vCPU-minutes."]}}